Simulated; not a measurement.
{"formula": "Mn9Co7", "space_group": "Pm-3m", "property": "orbital make-up of the electronic states", "method": {"name": "r²SCAN, with Löwdin's projections of the states", "program": "our DFT code", "known_error": "In our tests on 61 crystals, our DFT code and VASP agreed within 0.05 eV on a centre and 1 point on a share nine times in ten, but another choice of orbitals often changes a share by 10 to 60% of itself, and typically moves a centre by 0.1 eV, or by 0.3 for an early metal's d and 0.7 for a metal's p."}, "notes": ["Our DFT code projects the states on free atoms' orbitals, made orthogonal by Löwdin's method, and our own script averages over energy, so counts and shares are approximate.", "A shell's centre is the mean energy of the middle 80% of its filled states, over all its element's atoms, and its marks are the means around their 10% and 90% points. Its count includes its share of the bonds, so a formally empty shell has one too.", "Energies are from the Fermi level, and states are counted down to −12 eV. A shell may have gaps between its marks, so its centre is a mean and needn't be a level. Weight in a distant band can pull a mark far out, and the centre too.", "Densities of states are of both spins, and are converged to about 5%, except beside narrow peaks and in dips. Those at the Fermi level are averaged over about 0.1 eV, so beside a steep edge they take in its tail.", "The rest of the states lies in shells that aren't named, such as most elements' outer s, or in no orbital, as between the atoms. Most metals' empty p shells aren't projected on, so their neighbours' counts and shares take in part of that weight.", "The remaining notes are on the crystal's structure and ground state.", "r²SCAN puts the magnetic metals Cr, Fe and Co too low in energy beside many of their compounds, so one that has been made can seem unstable, most of all where that element is among its competing phases.", "r²SCAN can give a metal moments that are too large, or that the real one lacks, and can choose the wrong order.", "r²SCAN's large moments on Mn made several metals' volumes over 5% too large in our tests."], "structure": {"cell": {"a": 5.742}, "sites": [["Mn", "1a", 0, 0, 0], ["Mn", "8g", 0.2543, 0.2543, 0.2543], ["Co", "1b", 0.5, 0.5, 0.5], ["Co", "3c", 0, 0.5, 0.5], ["Co", "3d", 0.5, 0, 0]], "relaxed_in": "r²SCAN", "starting_structure": "a guess, made by putting other elements into another crystal's structure, and relaxing or resizing it with learned potentials"}, "values": {"filled_shells": {"Mn 3d": {"electrons_per_atom": 5.7, "centre_eV": -2.33, "lower_mark_eV": -4.3, "upper_mark_eV": -0.7}, "Co 3d": {"electrons_per_atom": 7.9, "centre_eV": -1.8, "lower_mark_eV": -3.8, "upper_mark_eV": -0.6}}, "states_at_the_fermi_level_per_eV_per_atom": 0.62, "mean_states_per_eV_per_atom_in_ranges_from_the_fermi_level": {"−1.5 to 0 eV": 1.96, "−0.3 to 0 eV": 0.71, "0 to 0.3 eV": 0.46, "0 to 1.5 eV": 0.43}, "shares_at_the_fermi_level_percent": {"Co 3d": 42, "Mn 3d": 42, "the rest": 16}, "states_at_the_fermi_level_per_eV_per_atom_of_its_element": {"Mn 3d": 0.46, "Co 3d": 0.6}}, "ground_state": {"method": "r²SCAN", "program": "our DFT code", "energy_above_hull_meV_per_atom": 56, "magnetic_order": "ferrimagnetic"}, "notes_on_the_results": {"notes": ["Within 1.5 eV of the Fermi level the density of states, per eV and atom and averaged over about 0.1 eV, is highest (3.22) at −1.05 eV. It stays above half of that from −1.78 to −0.58 eV, which reaches beyond those 1.5 eV. Within 1.5 eV of the Fermi level it is lowest (0.22) at +0.35 eV."]}, "run_times": {"this_property": ["Our DFT code, r²SCAN single point with density of states (16 atoms, 6×6×6 k-mesh, 12×12×12 k-mesh for the density of states, spin-polarised): 43 s on 16 vCPUs (AMD EPYC)."]}}